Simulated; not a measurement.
{"material": "amorphous Zr₅₈Ti₂₆Si₁₁Hf₅ oxide", "family": "amorphous high-κ oxides", "design": {"base": "Zr", "second": "Si", "second_percent": 11, "third": "Ti", "third_percent": 26, "fourth": "Hf", "fourth_percent": 5, "nitrogen": 0}, "nominal_atomic_percent": {"Hf": 1.67, "O": 66.67, "Si": 3.67, "Ti": 8.67, "Zr": 19.33}, "method": "One cell of this glass, which learned potentials quenched from the melt and DFT then relaxed. One cell's values scatter about the glass's. Springs kept the hot anions from pairing. So fast a quench leaves more disorder than a real glass has, and the composition may really crystallise or unmix. VASP then calculated the cells in r²SCAN+rVV10 at one k-point, without spin. A cell counts as relaxed if no force is over 0.15 eV/Å. A learned potential proposes how the ions follow a strain or a field, and directions in which it slides are pinned. That can leave one cell's modulus a fifth too high. The moduli are Voigt's averages, an upper bound. Neighbours are counted within 1.32 times the cation's usual distance to its three nearest anions, and their means are over the cations. The mean bond length averages each kind of bond's median. The formation energy is from the elements' crystals and molecules, whose runs had their own cutoff and k-meshes, with no correction. The electrons' responses are plain r²SCAN's. The spectrum is of independent electrons on a finer mesh, with the empty bands raised by HSE06's shift. Tauc's line is fitted where α is 30,000 to 200,000 per cm, and no gap is given where it ends well below the cells' lowest transitions. The index is at 633 nm, from ε∞ in a finite field, with that spectrum's dispersion.", "check_against_measurements": {"summary": "Against measurements on dense films and bulk glasses of oxides and oxynitrides, this method's mean error, and its root-mean-square error in a change, were: density 1% low and 5% (45 cases); Young's modulus 18% low and 21% (29 cases); index 1% high and 3% (34 cases); dielectric constant κ 3% low and 37% (76 cases); Tauc gap 13% low and 23% (31 cases, and 1 with no value). Over amorphous materials of all sorts, they were 1% high and 2% for 50 bond lengths, and 1% high and 13% for 53 coordination numbers. No formation energy or thermal conductivity was compared.", "properties": {"density": {"bar": "met", "least_change_taken_as_resolved": "12%"}, "Young's modulus": {"bar": "missed, with an error in a change of 21% (23% among films), against a bar of 11% and 64% for predicting no change", "least_change_taken_as_resolved": "26%"}, "refractive index": {"bar": "missed, with an error in a change of 4.1% among films, against a bar of 3.5% and 19% for predicting no change", "least_change_taken_as_resolved": "7%"}, "dielectric constant κ": {"bar": "missed, with an error in a change of 37% (45% among films), against a bar of 15% and 90% for predicting no change", "least_change_taken_as_resolved": "57%"}, "Tauc gap": {"bar": "missed, with an error in a change of 23%, against a bar of 9% and 39% for predicting no change", "least_change_taken_as_resolved": "26%"}, "mean bond length": {"bar": "missed, with an error in a change of 2.7% among films, against a bar of 2% and 22% for predicting no change", "least_change_taken_as_resolved": "4%"}, "mean coordination number": {"bar": "missed, with an error in a change of 13% (15% among films), against a bar of 10% and 69% for predicting no change", "least_change_taken_as_resolved": "17%"}}}, "known_limit": "In the comparison with measurements, five of nine films with much La or Zr had a calculated κ of 1.6 to 1.8 times the measured one, though two of LaLuO₃ had a third too little. So a rise in κ that comes from adding either may not be real.", "atoms_in_the_cell": {"Hf": 1, "O": 68, "Si": 4, "Ti": 9, "Zr": 20}, "density_g_per_cm3": 4.9, "youngs_modulus_gpa": 118.725, "mean_coordination": 5.971, "mean_bond_length_angstrom": 2.044, "formation_energy_ev_per_atom": -3.47, "bulk_modulus_gpa": 110.516, "shear_modulus_gpa": 44.939, "failures": [], "structure_from_the_learned_potential": {"cubic_cell_side_angstrom": 10.732, "positions_angstrom": {"Hf": [[7.702, 1.048, 10.639]], "O": [[0.518, 3.441, 0.309], [10.681, 5.295, 2.369], [9.386, 10.483, 9.862], [2.688, 4.787, 1.2], [1.532, 7.163, 0.191], [8.679, 2.82, 3.806], [0.866, 2.159, 6.172], [3.737, 3.031, 10.31], [3.842, 8.443, 10.491], [2.862, 5.02, 8.555], [4.676, 6.953, 5.395], [7.753, 4.75, 1.062], [10.468, 4.304, 5.754], [2.894, 7.614, 7.753], [4.683, 4.616, 6.444], [5.752, 1.499, 0.048], [1.659, 0.139, 4.518], [10.039, 5.881, 10.521], [1.931, 8.33, 5.099], [7.062, 0.201, 6.019], [5.543, 7.674, 3.027], [7.607, 10.254, 3.262], [5.966, 1.889, 3.969], [6.912, 0.909, 8.696], [8.176, 7.811, 3.206], [5.95, 3.793, 8.956], [4.651, 10.081, 4.75], [9.372, 0.606, 1.46], [0.74, 1.12, 9.1], [5.714, 4.827, 4.018], [9.773, 7.135, 6.061], [3.244, 1.19, 2.219], [2.972, 8.636, 2.273], [9.191, 0.971, 7.291], [3.259, 6.356, 3.2], [10.499, 9.002, 3.651], [5.183, 10.169, 1.809], [8.287, 4.832, 8.896], [0.711, 2.16, 2.496], [7.339, 1.948, 1.827], [8.082, 3.529, 6.521], [10.461, 3.562, 8.275], [2.358, 3.676, 3.604], [9.046, 2.445, 10.288], [1.323, 10.521, 0.748], [7.326, 7.272, 0.675], [3.695, 0.23, 9.768], [2.324, 5.562, 6.066], [7.21, 9.754, 0.129], [5.043, 3.513, 1.839], [5.685, 2.342, 6.85], [9.746, 8.153, 0.525], [0.385, 5.865, 7.87], [5.555, 6.393, 8.391], [1.889, 9.954, 7.606], [7.194, 8.285, 5.626], [4.33, 0.347, 7.292], [4.827, 5.602, 0.299], [5.573, 8.882, 7.845], [7.2, 5.912, 6.464], [9.506, 0.574, 4.606], [8.207, 9.415, 7.896], [10.639, 9.523, 6.129], [0.014, 8.235, 8.903], [7.863, 7.287, 8.958], [8.129, 5.417, 3.529], [3.526, 1.812, 5.051], [2.915, 2.545, 7.787]], "Si": [[4.104, 4.139, 0.638], [0.085, 7.314, 10.301], [7.725, 0.225, 7.486], [0.839, 9.497, 4.719]], "Ti": [[5.356, 0.916, 5.466], [3.851, 5.983, 7.528], [2.216, 1.77, 3.597], [6.313, 4.001, 7.166], [6.827, 7.739, 7.432], [8.461, 8.788, 9.974], [8.659, 1.072, 3.027], [1.107, 4.025, 2.003], [9.76, 4.054, 9.812]], "Zr": [[6.762, 8.85, 1.98], [4.76, 1.928, 8.9], [3.697, 5.001, 4.564], [3.226, 6.915, 1.137], [3.762, 9.337, 8.513], [3.209, 10.118, 0.859], [6.711, 6.617, 4.495], [10.599, 10.404, 8.203], [3.851, 8.331, 4.156], [5.293, 1.43, 2.081], [8.798, 9.245, 4.76], [1.473, 4.04, 7.292], [9.259, 5.352, 6.941], [0.922, 7.507, 6.911], [0.197, 1.333, 0.316], [7.084, 3.818, 2.872], [8.952, 6.29, 1.814], [9.571, 2.441, 5.705], [6.743, 5.717, 9.96], [2.472, 0.997, 6.636]]}}, "structure_relaxed_by_dft": {"cubic_cell_side_angstrom": 10.719, "positions_angstrom": {"Hf": [[7.706, 1.08, 10.617]], "O": [[0.546, 3.452, 0.269], [10.652, 5.272, 2.384], [9.397, 10.507, 9.832], [2.676, 4.791, 1.21], [1.514, 7.141, 0.218], [8.68, 2.824, 3.803], [0.913, 2.163, 6.078], [3.714, 3.011, 10.314], [3.823, 8.427, 10.49], [2.835, 4.99, 8.603], [4.674, 6.948, 5.395], [7.703, 4.758, 1.099], [10.466, 4.305, 5.739], [2.896, 7.58, 7.784], [4.638, 4.611, 6.472], [5.749, 1.522, 0.045], [1.687, 0.098, 4.508], [9.986, 5.881, 10.539], [1.919, 8.278, 5.104], [7.075, 0.199, 5.992], [5.513, 7.665, 3.016], [7.618, 10.262, 3.22], [5.98, 1.895, 3.943], [6.926, 0.934, 8.672], [8.137, 7.806, 3.208], [5.939, 3.785, 8.939], [4.661, 10.066, 4.74], [9.378, 0.646, 1.419], [0.758, 1.128, 9.021], [5.685, 4.81, 4.057], [9.806, 7.082, 6.048], [3.221, 1.19, 2.223], [2.94, 8.642, 2.289], [9.207, 0.972, 7.26], [3.247, 6.352, 3.219], [10.484, 8.965, 3.635], [5.172, 10.167, 1.79], [8.284, 4.834, 8.883], [0.7, 2.17, 2.484], [7.336, 1.959, 1.813], [8.063, 3.518, 6.491], [10.411, 3.483, 8.195], [2.355, 3.668, 3.6], [9.048, 2.485, 10.251], [1.311, 10.51, 0.699], [7.295, 7.266, 0.685], [3.695, 0.228, 9.76], [2.29, 5.575, 6.106], [7.231, 9.773, 0.132], [5.013, 3.527, 1.855], [5.666, 2.337, 6.813], [9.724, 8.161, 0.534], [0.356, 5.818, 7.931], [5.559, 6.381, 8.4], [1.898, 9.922, 7.583], [7.22, 8.265, 5.642], [4.33, 0.335, 7.272], [4.814, 5.59, 0.282], [5.592, 8.892, 7.88], [7.174, 5.902, 6.468], [9.52, 0.583, 4.573], [8.223, 9.42, 7.894], [10.616, 9.494, 6.11], [0.015, 8.216, 8.898], [7.864, 7.292, 8.96], [8.106, 5.404, 3.564], [3.547, 1.801, 5.03], [2.922, 2.538, 7.776]], "Si": [[4.084, 4.137, 0.639], [0.073, 7.299, 10.301], [7.736, 0.238, 7.463], [0.84, 9.457, 4.713]], "Ti": [[5.355, 0.924, 5.438], [3.843, 5.956, 7.595], [2.189, 1.769, 3.605], [6.3, 3.988, 7.155], [6.824, 7.732, 7.44], [8.474, 8.805, 9.956], [8.681, 1.097, 2.994], [1.097, 4.014, 1.995], [9.788, 4.067, 9.749]], "Zr": [[6.734, 8.845, 1.963], [4.748, 1.923, 8.895], [3.675, 4.994, 4.585], [3.218, 6.909, 1.159], [3.756, 9.321, 8.51], [3.193, 10.112, 0.874], [6.68, 6.618, 4.498], [10.597, 10.359, 8.157], [3.827, 8.324, 4.154], [5.275, 1.449, 2.056], [8.769, 9.261, 4.709], [1.464, 4.013, 7.302], [9.233, 5.331, 6.919], [0.933, 7.438, 6.9], [0.207, 1.344, 0.244], [7.055, 3.803, 2.908], [8.929, 6.274, 1.854], [9.583, 2.435, 5.693], [6.753, 5.719, 9.985], [2.486, 0.988, 6.617]]}}, "run_times": ["melt and quench on the learned potential PET-MAD-S 1.6 (with VASP's single points, to correct its pressure), 6 runs (99 to 102 atoms): 6,807 to 7,824 s each on 4 vCPUs (AMD EPYC).", "r²SCAN+rVV10 relaxation in VASP, 6 runs (99 to 102 atoms): 439 to 1,192 s each on 16 vCPUs (AMD EPYC).", "r²SCAN response to a field in VASP, 4 runs (99 to 102 atoms): 1,047 to 2,286 s each on 16 vCPUs (AMD EPYC, Intel Xeon).", "r²SCAN+rVV10 force constants in VASP, 4 runs (99 to 102 atoms): 703 to 932 s each on 16 vCPUs (AMD EPYC, Intel Xeon).", "r²SCAN+rVV10 elastic constants in VASP, 6 runs (99 to 102 atoms): 886 to 1,929 s each on 16 vCPUs (AMD EPYC, Intel Xeon).", "HSE06 levels in VASP, 4 runs (99 to 102 atoms): 291 to 383 s each on 16 vCPUs (AMD EPYC).", "r²SCAN optical spectrum in VASP, 4 runs (99 to 102 atoms): 557 to 1,411 s each on 16 vCPUs (AMD EPYC, Intel Xeon)."]}